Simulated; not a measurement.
{"material": "amorphous Si₆₉Ge₃₁ oxide", "family": "silicate glasses and oxynitrides", "design": {"base": "Si", "second": "Ge", "second_percent": 31, "third": null, "third_percent": 0, "fourth": null, "fourth_percent": 0, "nitrogen": 0}, "nominal_atomic_percent": {"Ge": 10.33, "O": 66.67, "Si": 23.0}, "method": "One cell of this glass, which learned potentials quenched from the melt and DFT then relaxed. One cell's values scatter about the glass's. Springs kept the hot anions from pairing. So fast a quench leaves more disorder than a real glass has, and the composition may really crystallise or unmix. VASP then calculated the cells in r²SCAN+rVV10 at one k-point, without spin. A cell counts as relaxed if no force is over 0.15 eV/Å. A learned potential proposes how the ions follow a strain or a field, and directions in which it slides are pinned. That can leave one cell's modulus a fifth too high. The moduli are Voigt's averages, an upper bound. Neighbours are counted within 1.32 times the cation's usual distance to its three nearest anions, and their means are over the cations. The mean bond length averages each kind of bond's median. The formation energy is from the elements' crystals and molecules, whose runs had their own cutoff and k-meshes, with no correction. The electrons' responses are plain r²SCAN's. The spectrum is of independent electrons on a finer mesh, with the empty bands raised by HSE06's shift. Tauc's line is fitted where α is 30,000 to 100,000 per cm, and no gap is given where it ends well below the cells' lowest transitions. The index is at 633 nm, from ε∞ in a finite field, with that spectrum's dispersion.", "check_against_measurements": {"summary": "Against measurements on dense films and bulk glasses of oxides and oxynitrides, this method's mean error, and its root-mean-square error in a change, were: density 1% low and 5% (45 cases); Young's modulus 18% low and 21% (29 cases); index 1% high and 3% (34 cases); dielectric constant κ 3% low and 37% (76 cases); Tauc gap 13% low and 23% (31 cases, and 1 with no value). Over amorphous materials of all sorts, they were 1% high and 2% for 50 bond lengths, and 1% high and 13% for 53 coordination numbers. No formation energy or thermal conductivity was compared.", "properties": {"density": {"bar": "met", "least_change_taken_as_resolved": "12%"}, "Young's modulus": {"bar": "missed, with an error in a change of 21% (23% among films), against a bar of 11% and 64% for predicting no change", "least_change_taken_as_resolved": "26%"}, "refractive index": {"bar": "missed, with an error in a change of 4.1% among films, against a bar of 3.5% and 19% for predicting no change", "least_change_taken_as_resolved": "7%"}, "dielectric constant κ": {"bar": "missed, with an error in a change of 37% (45% among films), against a bar of 15% and 90% for predicting no change", "least_change_taken_as_resolved": "57%"}, "Tauc gap": {"bar": "missed, with an error in a change of 23%, against a bar of 9% and 39% for predicting no change", "least_change_taken_as_resolved": "26%"}, "mean bond length": {"bar": "missed, with an error in a change of 2.7% among films, against a bar of 2% and 22% for predicting no change", "least_change_taken_as_resolved": "4%"}, "mean coordination number": {"bar": "missed, with an error in a change of 13% (15% among films), against a bar of 10% and 69% for predicting no change", "least_change_taken_as_resolved": "17%"}}}, "atoms_in_the_cell": {"Ge": 10, "O": 66, "Si": 23}, "density_g_per_cm3": 2.722, "youngs_modulus_gpa": 54.782, "mean_coordination": 4.0, "mean_bond_length_angstrom": 1.66, "formation_energy_ev_per_atom": -2.555, "static_dielectric_constant": 4.286, "refractive_index": 1.519, "tauc_gap_ev": 5.926, "bulk_modulus_gpa": 34.838, "shear_modulus_gpa": 22.127, "electronic_dielectric_constant": 2.277, "hse06_gap_between_levels_at_gamma_ev": 5.662, "failures": [], "structure_from_the_learned_potential": {"cubic_cell_side_angstrom": 11.449, "positions_angstrom": {"Ge": [[6.778, 9.707, 2.546], [9.066, 6.175, 2.66], [6.787, 4.037, 3.53], [3.204, 9.984, 0.698], [3.385, 0.504, 5.811], [2.707, 2.553, 9.843], [0.27, 9.459, 1.279], [5.01, 4.493, 8.701], [7.208, 6.97, 8.923], [4.975, 2.978, 5.862]], "O": [[2.226, 0.581, 4.444], [0.922, 7.049, 4.66], [6.819, 11.43, 2.209], [3.293, 7.531, 3.623], [6.756, 9.097, 0.891], [3.595, 4.078, 9.675], [10.38, 6.681, 9.816], [9.258, 1.116, 2.662], [9.974, 2.275, 9.464], [9.571, 2.866, 0.644], [2.501, 5.023, 4.327], [10.814, 4.412, 10.568], [3.737, 2.853, 4.667], [9.999, 7.26, 3.603], [0.781, 8.387, 9.381], [10.688, 4.584, 8.085], [11.307, 9.847, 7.361], [3.529, 5.227, 0.863], [5.643, 6.135, 8.837], [8.15, 4.6, 10.946], [8.251, 4.992, 3.646], [1.112, 2.894, 9.154], [7.13, 8.552, 8.198], [4.67, 8.574, 7.448], [0.773, 8.603, 2.69], [4.942, 1.24, 6.217], [5.496, 4.847, 2.668], [5.524, 10.744, 8.657], [10.711, 10.637, 2.012], [8.517, 6.142, 8.093], [9.77, 0.48, 0.045], [9.069, 10.53, 6.142], [11.004, 9.358, 4.851], [6.39, 3.537, 9.159], [7.544, 0.641, 4.643], [3.482, 10.235, 5.983], [6.418, 3.682, 5.199], [1.359, 6.48, 11.105], [2.075, 1.269, 6.787], [3.732, 1.285, 9.18], [1.015, 2.852, 4.88], [2.347, 2.899, 2.586], [7.936, 7.161, 1.836], [4.159, 10.779, 10.951], [1.987, 8.305, 7.098], [6.516, 10.175, 6.242], [5.751, 6.506, 0.613], [1.187, 4.072, 0.691], [10.977, 7.171, 7.37], [3.425, 10.25, 2.456], [5.445, 8.807, 3.242], [5.756, 3.864, 0.243], [3.686, 8.296, 1.069], [10.916, 8.309, 0.261], [1.502, 6.123, 2.245], [9.995, 5.397, 1.404], [7.058, 2.514, 2.746], [11.204, 0.484, 5.622], [2.46, 1.96, 0.041], [7.869, 9.596, 3.939], [1.522, 10.189, 0.298], [2.979, 10.251, 8.597], [0.288, 1.607, 1.565], [4.475, 4.078, 7.104], [7.604, 1.991, 10.741], [7.664, 7.38, 10.556]], "Si": [[0.165, 7.435, 10.536], [6.959, 3.49, 10.67], [2.348, 3.434, 4.103], [11.343, 8.082, 3.957], [3.235, 9.304, 7.286], [5.116, 5.108, 1.099], [9.634, 4.417, 0.192], [1.537, 2.59, 1.233], [5.983, 9.533, 7.634], [4.101, 11.152, 9.366], [0.512, 8.418, 7.784], [10.664, 10.433, 5.993], [7.729, 10.582, 5.252], [7.01, 7.516, 0.566], [9.217, 1.842, 10.849], [11.065, 3.505, 9.264], [10.134, 6.123, 8.309], [2.086, 6.449, 3.714], [3.938, 8.672, 2.678], [10.379, 0.702, 1.571], [7.69, 1.064, 3.072], [1.925, 5.506, 0.828], [1.122, 1.317, 5.434]]}}, "structure_relaxed_by_dft": {"cubic_cell_side_angstrom": 11.4, "positions_angstrom": {"Ge": [[6.76, 9.675, 2.512], [9.046, 6.16, 2.646], [6.758, 4.042, 3.531], [3.192, 9.957, 0.7], [3.382, 0.484, 5.754], [2.693, 2.542, 9.791], [0.265, 9.416, 1.293], [4.973, 4.484, 8.673], [7.172, 6.94, 8.873], [4.974, 2.943, 5.852]], "O": [[2.204, 0.561, 4.396], [0.925, 7.012, 4.673], [6.781, 11.399, 2.175], [3.29, 7.502, 3.624], [6.724, 9.069, 0.859], [3.559, 4.083, 9.656], [10.316, 6.647, 9.766], [9.211, 1.133, 2.66], [9.924, 2.246, 9.404], [9.552, 2.836, 0.63], [2.539, 4.997, 4.325], [10.77, 4.386, 10.496], [3.75, 2.805, 4.637], [9.968, 7.252, 3.59], [0.771, 8.355, 9.359], [10.642, 4.56, 8.017], [11.259, 9.835, 7.362], [3.498, 5.209, 0.876], [5.596, 6.128, 8.807], [8.105, 4.576, 10.923], [8.237, 4.974, 3.63], [1.108, 2.867, 9.082], [7.125, 8.524, 8.149], [4.654, 8.524, 7.419], [0.806, 8.578, 2.705], [4.945, 1.198, 6.189], [5.463, 4.858, 2.678], [5.515, 10.703, 8.606], [10.637, 10.574, 2.036], [8.462, 6.092, 8.034], [9.728, 0.452, 0.049], [9.014, 10.496, 6.13], [10.972, 9.33, 4.861], [6.36, 3.527, 9.121], [7.485, 0.655, 4.619], [3.455, 10.164, 5.927], [6.41, 3.684, 5.205], [1.339, 6.452, 11.071], [2.082, 1.247, 6.75], [3.744, 1.301, 9.124], [1.024, 2.848, 4.859], [2.36, 2.885, 2.568], [7.909, 7.146, 1.829], [4.151, 10.747, 10.901], [1.969, 8.26, 7.071], [6.467, 10.114, 6.178], [5.724, 6.478, 0.596], [1.163, 4.04, 0.688], [10.912, 7.16, 7.33], [3.427, 10.228, 2.457], [5.441, 8.765, 3.218], [5.71, 3.835, 0.258], [3.655, 8.261, 1.065], [10.845, 8.26, 0.287], [1.473, 6.082, 2.264], [9.975, 5.382, 1.387], [7.005, 2.528, 2.721], [11.141, 0.502, 5.604], [2.444, 1.932, 0.03], [7.865, 9.569, 3.898], [1.506, 10.158, 0.306], [2.97, 10.218, 8.549], [0.294, 1.576, 1.579], [4.432, 4.039, 7.082], [7.558, 1.964, 10.708], [7.649, 7.342, 10.499]], "Si": [[0.143, 7.399, 10.502], [6.916, 3.463, 10.639], [2.365, 3.414, 4.086], [11.315, 8.059, 3.967], [3.22, 9.255, 7.248], [5.083, 5.091, 1.103], [9.603, 4.391, 0.186], [1.532, 2.563, 1.23], [5.967, 9.491, 7.585], [4.097, 11.117, 9.315], [0.501, 8.395, 7.764], [10.609, 10.408, 5.991], [7.69, 10.544, 5.216], [6.983, 7.487, 0.552], [9.172, 1.807, 10.79], [11.011, 3.476, 9.192], [10.078, 6.091, 8.253], [2.09, 6.417, 3.721], [3.926, 8.642, 2.674], [10.325, 0.689, 1.577], [7.639, 1.08, 3.05], [1.897, 5.476, 0.84], [1.119, 1.311, 5.403]]}}, "run_times": ["melt and quench on the learned potential PET-MAD-S 1.6, 2 runs (99 atoms): 3,506 to 3,688 s each on 4 vCPUs (Intel Xeon).", "r²SCAN+rVV10 relaxation in VASP, 6 runs (99 to 102 atoms): 552 to 1,271 s each on 16 vCPUs (AMD EPYC, Intel Xeon).", "r²SCAN response to a field in VASP, 4 runs (99 to 102 atoms): 1,110 to 2,840 s each on 16 vCPUs (AMD EPYC, Intel Xeon).", "r²SCAN response to a field in VASP (again, by damped steps, as the Born charges had missed their sum rule), 3 runs (99 atoms): 1,234 to 3,696 s each on 16 vCPUs (AMD EPYC).", "r²SCAN+rVV10 force constants in VASP, 4 runs (99 to 102 atoms): 1,093 to 1,314 s each on 16 vCPUs (AMD EPYC, Intel Xeon).", "r²SCAN+rVV10 elastic constants in VASP, 5 runs (99 to 102 atoms): 1,538 to 2,593 s each on 16 vCPUs (AMD EPYC, Intel Xeon).", "HSE06 levels in VASP, 4 runs (99 to 102 atoms): 191 to 420 s each on 16 vCPUs (AMD EPYC, Intel Xeon).", "r²SCAN optical spectrum in VASP, 4 runs (99 to 102 atoms): 524 to 1,480 s each on 16 vCPUs (AMD EPYC, Intel Xeon).", "melt and quench on the learned potential PET-MAD-S 1.6 (with VASP's single points, to correct its pressure), 4 runs (99 to 102 atoms): 5,595 to 6,265 s each on 4 vCPUs (AMD EPYC).", "r²SCAN+rVV10 elastic constants in VASP, with no result: 1,798 s on 16 vCPUs (AMD EPYC)."]}